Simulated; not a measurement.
{"formula": "MnSnVCl6", "space_group": "P-31c", "property": "magnetic ordering temperature, exchange couplings and magnons", "method": {"name": "r²SCAN+U+rVV10 (U = 1.7 eV on Mn and 1 eV on V) fit to collinear orders' energies, with a classical Monte Carlo", "program": "The DFT code and UppASD 6.0.2", "known_error": "On oxides and fluorides with a U it was mostly too low, and came within a quarter of the measured ordering temperature for 7 of 9 in our first test but only 1 of 11 in a second, where it gave 0.1 to 2 times the measured one, and it was far too high for a ferromagnetic iodide."}, "notes": ["The couplings are from the energies of collinear orders, with the relaxed crystal held. 12 runs were made, in cells of up to 36 atoms. The k-meshes have 12 to 32 points.", "The Curie–Weiss temperature is much rougher than an ordering temperature, and can have the wrong sign where couplings compete.", "With a U the couplings and magnons may still be too strong. Classical spins order too low, which can hide that in the temperature.", "The values leave out spin–orbit coupling.", "The remaining notes are on the crystal's structure and ground state.", "In our tests on five chlorides and bromides, the gap in r²SCAN with a U was up to 1.5 eV too narrow.", "With spin–orbit coupling a gap in r²SCAN+U+rVV10 is usually too narrow, so it needn't be nearer the real one than the gap without.", "r²SCAN+U+rVV10 can choose the wrong magnetic order, or give one to a crystal that really has none."], "caution": "Some of these results are doubtful; see the notes after them.", "structure": {"cell": {"a": 6.471, "c": 12.145}, "sites": [["Mn", "2c", "1/3", "2/3", 0.25], ["Sn", "2b", 0, 0, 0], ["V", "2d", "2/3", "1/3", 0.25], ["Cl", "12i", 0.0047, 0.3638, 0.6332]], "relaxed_in": "r²SCAN+U+rVV10 (U = 1.7 eV on Mn and 1 eV on V)", "starting_structure": "a calculated one from the Alexandria database"}, "values": {"neel_temperature_K": null}, "ground_state": {"method": "r²SCAN+U+rVV10", "program": "dft", "energy_above_hull_meV_per_atom": 29, "magnetic_order": "antiferromagnetic"}, "notes_on_the_results": {"notes": ["The fit is too poor for any of the figures below to be given as a value. Such a misfit comes from couplings of more than two spins, from orbitals that are filled differently in different orders, or from longer couplings than could be fitted.", "They are fitted to E = −Σ J e·e over pairs of unit vectors, so a positive J favours parallel spins. There are 7 couplings, out to 7.5 Å, which take in those of longer bonds. Of the couplings, 6 are too small to tell from none, and taken as none. The fit misses the energies by 0.47 meV per spin, where those energies span 1.8 meV per spin. The spins are Mn 5.0 and V 3.0 μB, by the orders' net moments.", "The chief couplings in meV, each with the first atom's number of such neighbours and how their spins lie: Mn–V −0.31 (2 at 6.07 Å, opposed).", "All of one atom's couplings add up to: Mn +0.62, V +0.62 meV. In such a sum each counts as positive where it favours this order. In the model, parallel spins lie 0.62 meV per spin above this order, with the structure held.", "In the model this order is stable against every small turn, so no spiral, canting or other order lies lower.", "In a classical Monte Carlo (UppASD) it orders at 0.07 K, against 2.4 K in mean field. Its couplings of over a twentieth of the strongest join the spins only into chains. The Monte Carlo's figure then rests on what little holds the order together, and on the shape of the sample that was simulated, so it isn't given as a value. Whether and where the real crystal orders would also depend on quantum fluctuations and on the anisotropy, which is left out. The Curie–Weiss temperature is −2.1 K for these classical spins.", "Magnons, by UppASD's linear spin-wave theory without anisotropy: their band is 0.42 meV wide, and a softer mode lies below the long waves, so no speed is given for them.", "With the same couplings, quantum spins that all had one S would have mean-field and Curie–Weiss temperatures (S + 1)/S times as large as these classical ones. But the model's moments differ in size, and if the real spins do too, no such factor holds."]}, "run_times": {"this_property": ["r²SCAN+U+rVV10 single point, 5 runs (18 atoms, 32 k-points, spin-polarised): 24 to 34 s each on 4 vCPUs (Intel Xeon), summing to 2.4 min.", "r²SCAN+U+rVV10 single point, 7 runs (36 atoms, 12 k-points, spin-polarised): 13 to 31 s each on 16 vCPUs (Intel Xeon), summing to 2.2 min.", "UppASD, classical Heisenberg Monte Carlo temperature scan with the model's ground state and spin waves (4 spins and 4 couplings per cell, supercells of some thousands of spins): 20 s on 16 vCPUs (AMD EPYC).", "Together these used 50 vCPU-minutes."]}}